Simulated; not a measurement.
{"formula": "BaCaO2", "space_group": "Pnma", "property": "point defect", "of": {"defect": "Li on Ca's site"}, "method": {"name": "r²SCAN supercell at one k-point, searched from several starting structures in PBEsol, corrected for its size, and set against HSE06's band edges", "program": "VASP 6.6.1, with our DFT code for the band edges and the permittivity, and pydefect 0.10.1 for the correction", "known_error": "Twenty-four acceptors' levels were 0.26 eV from measured ones on average, and mostly too deep, and localised holes were up to 0.8 eV too deep; formation energies were 0.5 eV off for Schottky and Frenkel pairs, nearly all in halides, and a like calculation of neutral oxygen vacancies was 0.8 eV off."}, "notes": ["Charges from +1 to −1 were calculated, in a supercell of 64 atoms whose images lie 9.7 Å apart. There, at one mean-value k-point, away from Γ, VASP relaxed eleven defect structures with PBEsol, and then, with r²SCAN, the best at each charge that the defect held. A relaxation stops, often at its first step in the second functional, once it is predicted to gain under 4 meV more in the first or 8 meV in the second, and that gain is counted. One that runs out of steps may have up to 50 meV left. The size correction (after Kumagai and Oba) uses a static permittivity of 15.0 to 18.8 by axis.", "The remaining notes are on the crystal's structure and ground state.", "The gap in r²SCAN is typically 20 to 30% too narrow, by our tests."], "caution": "Some of these results are doubtful; see the notes after them.", "structure": {"cell": {"a": 6.256, "b": 3.713, "c": 12.127}, "sites": [["Ba", "4c", 0.0896, 0.25, 0.1421], ["Ca", "4c", 0.413, 0.25, 0.8926], ["O", "4c", 0.1561, 0.25, 0.752], ["O", "4c", 0.2158, 0.25, 0.4817]], "relaxed_in": "r²SCAN", "starting_structure": "a calculated one from the Materials Project"}, "values": {"host_band_gap_eV": 4.27, "stable_charges": [0, -1], "further_charges_may_be_stable": true, "transition_levels": [{"charges": "0/-1", "above_valence_band_eV": 0.86, "below_conduction_band_eV": 3.4, "kind": "hole localised at the defect"}], "formation_energy_with_fermi_level_at_valence_band_top_eV": {"+1": 1.08, "0": 0.99, "-1": 1.85}, "formation_energy_with_fermi_level_in_mid_gap_eV": -0.28, "growth_for_these_energies": {"favours_the_defect": "most", "chemical_potentials_from_elements_at_0_K_eV": {"Li": -2.42, "Ca": -5.34}, "in_equilibrium_with": ["the phases into which the crystal would decompose, in its place", "O₂ gas at 1000 K and 1 bar", "solid CaO from the Materials Project", "solid Li₂O from the Materials Project"]}, "unpaired_electrons": {"0": 1, "-1": 0}, "capture_of_a_carrier": {"charge_before": 0, "captures": "electron", "zero_phonon_line_eV": 3.4, "relaxation_energy_eV": 0.82, "mean_phonon_energy_meV": 43, "huang_rhys_factor": 18.9, "classical_barrier_to_nonradiative_capture_eV": 2.03, "emission_peak_if_radiative_eV": 2.58, "emission_width_at_300_K_eV": 0.54}}, "ground_state": {"method": "r²SCAN", "program": "our DFT code", "energy_above_hull_meV_per_atom": 59, "magnetic_order": "none"}, "notes_on_the_results": {"notes": ["Aligned by the mean electrostatic potential, HSE06's valence-band top lies 0.72 eV below r²SCAN's, and its conduction-band bottom 0.33 eV above r²SCAN's, whose gap is 3.22 eV with the supercell's settings. Unless it is said below, a deep level stays put while those edges move, so its depth changes by that edge's shift.", "At the level (0/−1) the hole is localised on a single O (one with 4 Ba and 1 Ca neighbours). Its energy is taken from the orbital that it empties, in the distorted cell with that orbital filled, since r²SCAN would spread it out, and moves with the valence-band top from r²SCAN to HSE06. It isn't known whether the defect can turn positive, since no starting structure put a second hole into the first one's distortion.", "At a charge of −1, it has 3 O at 2.13 Å, where Ca had 5 O at 2.29 to 2.43 Å (of which 2 O are now 2.67 to 2.94 Å away), and lies 0.4 Å off the site. At a charge of 0 the defect has the localised hole. 60% of its orbital is on one O, with 26% in all on two more O nearby. The first O's bond to Ca, of 2.28 Å, lengthens by 0.11 Å, and its 4 bonds to Ba, of 2.66 to 2.72 Å, lengthen by 0.09 Å.", "At a charge of +1 it or the atoms near it can rearrange, but the best such structure that was found misses being stable by 0.10 eV where it comes nearest: it has 5 O at 1.95 to 2.36 Å, where Ca had 5 O at 2.29 to 2.43 Å, and lies 0.4 Å off the site, and 2 O atoms have moved 0.9 to 1.0 Å towards the defect's site, and two O have formed a bond of 1.54 Å.", "These energies put the crystal 59 meV per atom above its competing phases of other formulas, so it is taken as level with them, which narrows the chemical potentials' range or fixes them.", "At a charge of 0 the defect can capture an electron from the conduction-band bottom, which frees 3.40 eV. The atoms then move, by 2.6 amu^½ Å in mass-weighted distance, and give 0.82 eV to phonons, so the emission peaks at 2.58 eV. Of that relaxation, 0.35 eV is the correction for the cell's size, mostly for the ions' polarisation beyond it. The motion and its forces are only those within the cell. By the forces that set off that motion, the phonons' mean energy is 43 meV, and so the Huang–Rhys factor is 19. That makes the band 0.44 eV wide at half its height in the cold, and 0.54 eV at 300 K. The two states' parabolas cross 2.0 eV up, which is the classical barrier to capture without light. Any error in HSE06's gap passes into these energies. Stiff modes rule the phonons' mean energy, so the Huang–Rhys factor is a lower bound. In our tests in GaN, this method's emission peaks were 0.15 to 0.9 eV too low.", "By this method a hole also traps itself in the perfect crystal, by 0.44 eV, so no more than the rest of its depth binds it to the defect.", "O₂ is taken as no richer than at 1000 K and 1 bar, and all else is at 0 K. With the Fermi level less than 2.42 eV below the conduction-band bottom its energy is below zero, so it would form until it had pushed the Fermi level back. No growth is in equilibrium with so unstable a crystal. Its own atoms' chemical potentials are on average 0.06 eV higher than those that are used, and one element's may be many times that, which would shift the formation energies, but not the levels.", "Only the nearest neighbours are listed, so longer bonds may be left out. HSE06 often makes so wide a gap too narrow, by a few tenths of an eV or, in the widest, by over 2 eV, so levels may lie further from one edge or both than is given, and one just inside the true gap may be missed. The edges' error also passes into the formation energies of charged states, and of those with a shallow or localised carrier."]}, "run_times": {"this_property": ["Our DFT code, r²SCAN single point (16 atoms, 30 k-points): 11 s on 4 vCPUs (AMD EPYC).", "Our DFT code, HSE06 single point with band energies (16 atoms, 30 k-points, bands at 1 k-point): 40 s on 16 vCPUs (AMD EPYC).", "Our DFT code, r²SCAN single point with band energies (16 atoms, 64 k-points, bands at 4 k-points): 14 s on 4 vCPUs (AMD EPYC).", "Our DFT code, r²SCAN DFPT Γ-point phonons, permittivity and Born charges with their ground state (16 atoms, 30 k-points, further k-points of its own for the field's response): 34 s on 16 vCPUs (AMD EPYC).", "pydefect, finite-size charge corrections, 21 runs: 2 to 5 s each on 4 vCPUs (AMD EPYC), summing to 61 s.", "Its runs, timed or not, include those on the perfect crystal, and any on an element, but not those behind its hull of competing phases."]}}